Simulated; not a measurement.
{"formula": "CdH2I2", "space_group": "I4/mcm", "property": "orbital make-up of the electronic states", "method": {"name": "r²SCAN+rVV10, with Löwdin's projections of the states", "program": "our DFT code", "known_error": "In our tests on 61 crystals, our DFT code and VASP agreed within 0.05 eV on a centre and 1 point on a share nine times in ten, but another choice of orbitals often changes a share by 10 to 60% of itself, and typically moves a centre by 0.1 eV, or by 0.3 for an early metal's d and 0.7 for a metal's p."}, "notes": ["Our DFT code projects the states on free atoms' orbitals, made orthogonal by Löwdin's method, and our own script averages over energy, so counts and shares are approximate.", "A shell's centre is the mean energy of the middle 80% of its filled states, over all its element's atoms, and its marks are the means around their 10% and 90% points. Its count includes its share of the bonds, so a formally empty shell has one too.", "In our tests against measurement (in arXiv:1505.05245 and arXiv:2007.11150), r²SCAN put the d states of Zn and Cd 1.6 to 3.2 eV too high.", "Energies are from the valence-band top, and states are counted down to −12 eV, or −17 for Cd 4d and I 5p. A shell may have gaps between its marks, so its centre is a mean and needn't be a level. Weight in a distant band can pull a mark far out, and the centre too.", "The shares of the highest filled and the lowest empty state are means over any states that are degenerate with them. Those within 0.3 eV can differ, since a flatter band nearby can outweigh that state.", "These states are calculated without spin–orbit coupling, which would split I 5p.", "The remaining notes are on the crystal's structure and ground state.", "The gap in r²SCAN+rVV10 is typically 20 to 30% too narrow, by our tests.", "With spin–orbit coupling a gap in r²SCAN+rVV10 is usually too narrow, so it needn't be nearer the real one than the gap without."], "caution": "Some of these results are doubtful; see the notes after them.", "structure": {"cell": {"a": 8.534, "c": 7.437}, "sites": [["Cd", "4b", 0, 0.5, 0.25], ["H", "8f", 0, 0, 0.1999], ["I", "8h", 0.1758, 0.6758, 0]], "relaxed_in": "r²SCAN+rVV10", "starting_structure": "a calculated one from the Alexandria database"}, "values": {"filled_shells": {"Cd 4d": {"electrons_per_atom": 10.0, "centre_eV": -7.63, "lower_mark_eV": -7.8, "upper_mark_eV": -7.5}, "H 1s": {"electrons_per_atom": 1.0, "centre_eV": -4.29, "lower_mark_eV": -4.5, "upper_mark_eV": -3.6}, "I 5p": {"electrons_per_atom": 5.5, "centre_eV": -1.22, "lower_mark_eV": -3.2, "upper_mark_eV": -0.3}}, "shares_within_0.3_eV_of_the_valence_band_top_percent": {"I 5p": 98, "Cd 4d": 1, "the rest": 1}, "shares_within_0.3_eV_of_the_conduction_band_bottom_percent": {"I 5p": 32, "the rest": 68}, "shares_of_the_highest_filled_state_percent": {"I 5p": 98, "Cd 4d": 2}, "shares_of_the_lowest_empty_state_percent": {"I 5p": 31, "the rest": 69}}, "ground_state": {"method": "r²SCAN+rVV10", "program": "our DFT code", "energy_above_hull_meV_per_atom": 23, "magnetic_order": "none"}, "notes_on_the_results": {"notes": ["The rest of the states lies in shells that aren't named, such as most elements' outer s, or in no orbital, as between the atoms. At the conduction-band bottom it is so large that the named shells are a poor description. Most metals' empty p shells aren't projected on, so their neighbours' counts and shares take in part of that weight.", "The remaining notes are on the crystal's structure and ground state.", "The crystal's relaxation began in space group P2_1/c with 20 atoms in the primitive cell, and ended within 0.03 Å of the higher symmetry of space group I4/mcm."]}, "run_times": {"this_property": ["Our DFT code, r²SCAN+rVV10 single point with density of states (10 atoms, 5×5×5 k-mesh, 10×10×10 k-mesh for the density of states): 22 s on 16 vCPUs (Intel Xeon)."]}}